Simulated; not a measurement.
{"material": "amorphous SiO₂/largely crystalline HfO₂ with an oxide layer of 75% Sr and 25% B", "family": "dipole layers between amorphous silica and largely crystalline hafnia", "design": {"dopant": "B", "codopant": "Sr", "share": 75}, "added_cations_1e14_per_cm2": {"B": 1.81, "Sr": 5.44}, "method": "Learned potentials made this structure. NEP89 quenched the two films, and PET-MAD relaxed them, and then, with every mass set to 25 u, melted the middle of the stack at 5000 K, held it at 3200 K for 4.5 ps, cooled it to 1400 K in 9 ps and then to 100 K, and relaxed it. r²SCAN at 500 eV (PAW, Γ point, dipole correction) then relaxed it for up to 12 steps, towards 0.12 eV/Å. Atoms tagged 0 stayed where the potentials put them, and those tagged 2 moved as one body. The undoped stacks' and crystalline oxides' values were calculated beforehand in the DFT code, with the same PAW files. A threshold shift is the vacuum step of a blank, which is the same stack with a layer of HfO₂, less this stack's.", "check_against_measurements": "This method missed its check: for six elements, differences between mean shifts were 0.32 V off, where 0.25 was allowed and predicting no change gives 0.44. That supports a large change's direction, and not its size. The other quantities are unchecked. No measured shift was compared for B. Measured with Sr alone, in other stacks: the most negative of five caps of unknown dose (Kirsch et al., Applied Physics Letters, 2008), whose shifts were 0.25 to 0.6 V in size (Sivasubramani et al., VLSI Symposium 2007).", "limits": "There is no silicon channel, gate metal or fixed charge, and the layer was put at the interface by hand. The potentials have no explicit long-range electrostatics. PET-MAD's energies favour large dipoles more than r²SCAN's do, so it probably exaggerates differences between layers. The slab's free faces can set its gap. The melt's height is fixed by an assumed volume for each oxide, which the added thickness mostly repeats.", "note": "This is one small glass. Its step scatters from glass to glass by 0.6 to 1.2 V, depending on the layer, so only the mean of many is a prediction. A state's shares are as the DFT code divides it among the atoms, and another division would give other shares.", "zero_of_the_shifts": "The blank only adds HfO₂ to HfO₂, which should shift nothing, yet its vacuum step lies 0.26 ± 0.05 V from that of the stack with no layer, for an unknown cause. So the zero of these shifts is unsure by about that much, and those from the blank were mostly more negative than the measured ones.", "threshold_shift_of_all_cells_V": {"mean": -0.932, "standard_error": 0.089, "cells": 127, "mean_from_the_stack_with_no_layer": -0.661}, "r2SCAN": {"vacuum_step_hafnia_less_silica_eV": -0.401, "slab_gap_eV": 3.667, "highest_filled_state_shares": {"O": 0.93, "Si": 0.0, "Hf": 0.01, "Sr": 0.04, "B": 0.02}, "lowest_empty_state_shares": {"O": 0.63, "Si": 0.32, "Hf": 0.01, "Sr": 0.04, "B": 0.0}, "threshold_shift_V": -0.565, "largest_force_left_eV_per_angstrom": 0.08, "dopants": {"B": {"effective_coordination_number": 3.37, "oxygen_bond_angstrom": 1.429, "share_of_its_oxygens_on_Si": 0.14, "share_of_its_oxygens_on_Hf": 0.57}, "Sr": {"effective_coordination_number": 5.17, "oxygen_bond_angstrom": 2.541, "share_of_its_oxygens_on_Si": 0.58, "share_of_its_oxygens_on_Hf": 0.42}}, "Si_O_Si_bridges": 43, "oxygens_on_one_Si": 10, "O_O_bonds": 0}, "HSE06_on_that_structure": {"vacuum_step_hafnia_less_silica_eV": -0.474, "slab_gap_eV": 4.713}, "structure_from_the_learned_potentials": {"cell_angstrom": [10.5, 10.5, 29.0], "elements": "O Si Si Si O O O Si O O O O O O O Si O O Si Si O O Si O O Si O O Si O Si O Si O Si O O O Si O O O O O Si Si O O O Si O O O O Si O O Si O O O O O Si O Si O Si Si Si O O O O Hf O O O Hf Hf O Hf O Hf Hf O O Hf O O O O Hf O O O O Hf Hf O O O Hf O O Hf O O O O Hf O Hf Hf O O Hf Hf Hf O O O O O O O O O Hf O O Hf Hf Hf Hf O O O O Hf O O O O Sr B Sr O Sr O O O O Sr O O O O B Sr Sr", "tags": "00010101100101010011101101110001011110000001000010010101011110101100010112121211111222221212111212222222112122211212121121221211112122121122211111111111111111111", "positions_angstrom": [[7.743, 0.365, 5.635], [9.655, 6.299, 8.254], [7.18, 1.645, 6.51], [8.407, 7.171, 11.035], [1.966, 5.513, 5.837], [2.656, 4.035, 9.711], [10.245, 7.582, 7.468], [2.793, 9.169, 10.338], [1.606, 8.35, 11.17], [6.762, 8.245, 5.44], [7.498, 1.3, 8.088], [5.457, 0.543, 12.241], [8.402, 5.485, 7.603], [7.098, 10.318, 10.233], [0.429, 5.288, 8.175], [0.252, 9.12, 11.858], [3.124, 0.401, 6.861], [3.268, 7.054, 7.599], [3.159, 9.218, 16.356], [2.607, 3.379, 11.164], [6.841, 7.594, 10.827], [9.973, 4.476, 5.883], [5.236, 7.212, 10.974], [2.465, 4.367, 12.395], [5.882, 6.712, 7.428], [8.87, 4.964, 13.296], [9.32, 8.382, 11.597], [4.003, 2.511, 11.359], [1.796, 0.036, 7.731], [5.55, 1.588, 6.31], [4.544, 6.226, 8.186], [4.22, 8.433, 10.539], [3.195, 3.532, 8.278], [9.142, 6.758, 9.671], [8.626, 2.335, 11.589], [7.016, 2.471, 11.145], [10.304, 5.305, 13.929], [1.057, 1.199, 8.626], [6.973, 10.341, 8.637], [4.412, 6.795, 5.301], [4.245, 4.676, 7.803], [9.366, 8.758, 5.449], [4.045, 2.17, 8.386], [4.941, 6.584, 12.408], [7.913, 9.271, 6.029], [8.308, 4.665, 6.206], [7.144, 5.593, 5.402], [2.264, 9.379, 8.777], [1.387, 2.29, 11.17], [2.872, 6.86, 6.021], [5.365, 10.351, 8.279], [4.87, 6.165, 9.768], [7.734, 9.245, 7.678], [3.061, 0.088, 11.099], [6.051, 6.814, 5.816], [9.54, 2.154, 10.261], [7.751, 3.126, 6.18], [6.843, 0.812, 11.487], [0.232, 10.476, 10.945], [3.257, 1.339, 13.569], [2.401, 0.156, 16.217], [1.903, 3.441, 7.266], [8.506, 5.873, 11.975], [0.908, 4.65, 6.743], [0.508, 9.1, 13.43], [3.869, 1.047, 12.144], [0.64, 10.018, 6.76], [0.274, 8.526, 6.269], [4.538, 0.976, 7.428], [0.476, 1.368, 10.168], [1.712, 7.989, 5.631], [8.27, 0.867, 12.321], [0.721, 9.311, 18.057], [2.223, 5.765, 21.878], [9.936, 2.288, 19.526], [10.196, 2.27, 21.671], [4.685, 9.13, 15.811], [2.224, 9.265, 21.881], [4.661, 2.246, 19.565], [4.665, 5.755, 19.531], [3.53, 0.472, 19.797], [9.939, 5.759, 19.525], [5.886, 9.204, 18.06], [3.689, 9.264, 23.278], [6.354, 0.521, 22.176], [7.469, 2.272, 21.879], [4.941, 5.77, 21.694], [6.354, 7.519, 22.177], [8.511, 9.31, 17.968], [4.984, 0.518, 23.651], [6.879, 8.094, 16.28], [7.8, 4.021, 23.695], [9.871, 9.301, 19.557], [6.083, 4.036, 20.037], [0.844, 4.007, 19.931], [7.466, 9.27, 21.881], [6.008, 5.725, 17.982], [3.689, 2.264, 23.278], [8.946, 2.269, 23.259], [10.238, 7.519, 23.626], [7.798, 0.522, 23.694], [10.195, 5.768, 21.671], [3.688, 5.764, 23.276], [4.941, 9.27, 21.695], [0.838, 7.481, 19.986], [2.028, 0.584, 18.349], [2.541, 7.514, 23.695], [6.085, 0.517, 19.963], [2.541, 4.014, 23.694], [4.985, 7.516, 23.651], [1.109, 0.514, 22.159], [6.606, 0.092, 16.335], [2.035, 7.377, 18.314], [1.109, 4.014, 22.156], [0.819, 0.55, 20.019], [2.541, 0.514, 23.699], [7.335, 4.036, 18.439], [8.946, 5.768, 23.259], [2.128, 3.998, 18.155], [3.273, 5.777, 17.983], [10.24, 4.016, 23.627], [8.825, 7.521, 19.745], [10.237, 0.519, 23.627], [4.985, 4.018, 23.652], [6.094, 7.509, 19.989], [4.942, 2.271, 21.695], [3.311, 2.181, 17.993], [8.482, 5.74, 17.981], [4.643, 9.227, 19.643], [3.276, 9.193, 18.024], [2.224, 2.263, 21.88], [7.342, 7.493, 18.285], [1.109, 7.515, 22.156], [8.945, 9.268, 23.259], [7.314, 0.602, 18.255], [7.468, 5.77, 21.879], [0.769, 5.756, 17.99], [8.471, 2.325, 17.969], [7.799, 7.519, 23.693], [6.354, 4.02, 22.177], [10.194, 9.269, 21.671], [3.558, 3.997, 19.697], [0.784, 2.233, 17.987], [8.791, 4.024, 19.843], [1.17, 3.069, 14.031], [6.068, 9.274, 16.522], [10.328, 9.087, 15.767], [7.483, 4.892, 14.095], [1.918, 6.652, 13.335], [2.472, 3.819, 16.029], [2.119, 7.995, 16.136], [9.192, 3.397, 12.643], [3.349, 5.776, 14.921], [5.714, 6.33, 15.176], [5.981, 2.358, 18.024], [8.809, 0.559, 19.756], [3.531, 7.491, 19.801], [4.722, 3.892, 15.09], [3.513, 4.52, 15.366], [4.538, 1.601, 15.785], [5.424, 4.208, 12.688]]}, "structure_after_r2SCAN": {"cell_angstrom": [10.5, 10.5, 29.0], "elements": "O Si Si Si O O O Si O O O O O O O Si O O Si Si O O Si O O Si O O Si O Si O Si O Si O O O Si O O O O O Si Si O O O Si O O O O Si O O Si O O O O O Si O Si O Si Si Si O O O O Hf O O O Hf Hf O Hf O Hf Hf O O Hf O O O O Hf O O O O Hf Hf O O O Hf O O Hf O O O O Hf O Hf Hf O O Hf Hf Hf O O O O O O O O O Hf O O Hf Hf Hf Hf O O O O Hf O O O O Sr B Sr O Sr O O O O Sr O O O O B Sr Sr", "tags": "00010101100101010011101101110001011110000001000010010101011110101100010112121211111222221212111212222222112122211212121121221211112122121122211111111111111111111", "positions_angstrom": [[7.743, 0.365, 5.635], [9.655, 6.299, 8.254], [7.18, 1.645, 6.51], [8.383, 7.219, 10.982], [1.966, 5.513, 5.837], [2.617, 4.077, 9.675], [10.245, 7.582, 7.468], [2.81, 9.192, 10.316], [1.621, 8.396, 11.149], [6.762, 8.245, 5.44], [7.498, 1.3, 8.088], [5.465, 0.681, 12.196], [8.402, 5.485, 7.603], [7.108, 10.36, 10.232], [0.429, 5.288, 8.175], [0.242, 9.139, 11.8], [3.124, 0.401, 6.861], [3.268, 7.054, 7.599], [3.306, 9.119, 15.919], [2.554, 3.438, 11.137], [6.858, 7.676, 10.636], [9.973, 4.476, 5.883], [5.28, 7.268, 10.91], [2.334, 4.409, 12.35], [5.882, 6.712, 7.428], [8.846, 5.022, 13.25], [9.306, 8.436, 11.485], [3.983, 2.603, 11.281], [1.796, 0.036, 7.731], [5.55, 1.588, 6.31], [4.544, 6.226, 8.186], [4.234, 8.459, 10.506], [3.195, 3.532, 8.278], [9.186, 6.677, 9.702], [8.648, 2.429, 11.487], [7.043, 2.54, 11.009], [10.232, 5.49, 13.883], [1.057, 1.199, 8.626], [6.973, 10.341, 8.637], [4.412, 6.795, 5.301], [4.245, 4.676, 7.803], [9.366, 8.758, 5.449], [4.045, 2.17, 8.386], [5.1, 6.642, 12.35], [7.913, 9.271, 6.029], [8.308, 4.665, 6.206], [7.144, 5.593, 5.402], [2.264, 9.379, 8.777], [1.377, 2.303, 11.137], [2.872, 6.86, 6.021], [5.365, 10.351, 8.279], [4.868, 6.17, 9.761], [7.734, 9.245, 7.678], [3.111, 0.15, 10.96], [6.051, 6.814, 5.816], [9.546, 2.179, 10.166], [7.751, 3.126, 6.18], [6.861, 0.905, 11.442], [0.22, 10.511, 10.926], [3.152, 1.346, 13.407], [2.666, 0.102, 15.84], [1.903, 3.441, 7.266], [8.324, 5.986, 12.005], [0.908, 4.65, 6.743], [0.446, 9.094, 13.368], [3.858, 1.124, 12.026], [0.64, 10.018, 6.76], [0.274, 8.526, 6.269], [4.538, 0.976, 7.428], [0.473, 1.388, 10.144], [1.712, 7.989, 5.631], [8.276, 1.001, 12.286], [0.836, 9.195, 17.59], [2.358, 5.673, 21.424], [10.071, 2.202, 19.064], [10.331, 2.178, 21.217], [4.846, 8.965, 15.389], [2.359, 9.173, 21.426], [4.804, 2.16, 19.124], [4.798, 5.666, 19.1], [3.668, 0.37, 19.324], [10.07, 5.68, 19.07], [6.022, 9.071, 17.61], [3.824, 9.172, 22.824], [6.489, 0.429, 21.722], [7.604, 2.18, 21.424], [5.076, 5.678, 21.24], [6.489, 7.427, 21.722], [8.636, 9.229, 17.564], [5.119, 0.426, 23.196], [7.121, 8.042, 15.832], [7.935, 3.929, 23.241], [10.023, 9.228, 19.12], [6.232, 3.95, 19.568], [0.97, 3.92, 19.481], [7.601, 9.178, 21.427], [6.136, 5.668, 17.538], [3.824, 2.172, 22.824], [9.081, 2.177, 22.805], [10.374, 7.427, 23.171], [7.933, 0.43, 23.24], [10.33, 5.676, 21.217], [3.823, 5.672, 22.822], [5.076, 9.178, 21.241], [0.967, 7.399, 19.538], [2.172, 0.494, 17.884], [2.676, 7.422, 23.24], [6.219, 0.423, 19.502], [2.676, 3.922, 23.24], [5.12, 7.424, 23.197], [1.245, 0.422, 21.705], [6.727, 0.008, 15.91], [2.176, 7.293, 17.882], [1.244, 3.922, 21.702], [0.951, 0.448, 19.558], [2.676, 0.422, 23.245], [7.48, 3.96, 17.961], [9.081, 5.676, 22.804], [2.271, 3.915, 17.768], [3.405, 5.678, 17.576], [10.375, 3.924, 23.173], [8.955, 7.436, 19.307], [10.372, 0.427, 23.172], [5.12, 3.926, 23.198], [6.222, 7.419, 19.559], [5.077, 2.179, 21.241], [3.441, 2.12, 17.586], [8.624, 5.679, 17.517], [4.774, 9.129, 19.195], [3.416, 9.057, 17.585], [2.359, 2.171, 21.426], [7.464, 7.405, 17.886], [1.244, 7.423, 21.702], [9.08, 9.176, 22.804], [7.454, 0.535, 17.818], [7.603, 5.678, 21.425], [0.89, 5.69, 17.534], [8.618, 2.244, 17.492], [7.934, 7.427, 23.239], [6.489, 3.928, 21.723], [10.33, 9.177, 21.217], [3.699, 3.909, 19.296], [0.916, 2.136, 17.526], [8.924, 3.94, 19.36], [1.138, 2.918, 13.942], [6.236, 9.179, 16.087], [10.014, 8.569, 15.511], [7.5, 4.757, 14.058], [1.892, 6.685, 13.33], [2.57, 3.736, 15.667], [2.242, 7.925, 15.683], [9.248, 3.54, 12.462], [3.446, 5.733, 14.692], [5.739, 6.326, 14.912], [6.12, 2.273, 17.572], [8.94, 0.492, 19.307], [3.66, 7.4, 19.38], [4.777, 3.812, 14.654], [3.599, 4.446, 15.001], [4.694, 1.556, 15.417], [5.581, 4.261, 12.414]]}, "run_times": ["melt and quench of 2 cells with the learned potential PET-MAD, 64 runs (161 atoms): 2,542 to 6,473 s each on 4 vCPUs (AMD EPYC, Intel Xeon).", "r²SCAN relaxation, 127 runs (161 atoms): 115 to 875 s each on 16 vCPUs (AMD EPYC, Intel Xeon).", "HSE06 single point, 4 runs (161 atoms): 391 to 465 s each on 16 vCPUs (AMD EPYC)."]}